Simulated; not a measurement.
{"formula": "Ba2La4Sb3O2", "space_group": "I4/mmm", "property": "Bader charges", "method": {"name": "r²SCAN+rVV10, with Bader's analysis of the density", "program": "our DFT code", "known_error": "In our tests on over 100 crystals, our DFT code's and VASP's mean charges of an element differed by 0.01 e in the median, and by about 0.3 e at most, in perchlorates, where our DFT code's match a calculation with all the electrons."}, "notes": ["Sites are numbered by element in the order of the structure's list, and are given only where an element's atoms differ by 0.05 e or more.", "A Bader charge is not an oxidation state: in a salt it's usually smaller, and in an alloy it also counts how the atoms share the space.", "Our own script averages the atoms' charges, and gives any maximum of the density on a bond between two like atoms of a non-metal or metalloid to those atoms.", "Electrons between the atoms, as in an electride, count as an atom's unless the density has a maximum there.", "The values leave out spin–orbit coupling."], "structure": {"cell": {"a": 4.951, "c": 27.175}, "sites": [["Ba", "4e", 0, 0, 0.3038], ["La", "8g", 0, 0.5, 0.0792], ["Sb", "2a", 0, 0, 0], ["Sb", "4e", 0, 0, 0.1681], ["O", "4e", 0, 0, 0.405]], "relaxed_in": "r²SCAN+rVV10", "starting_structure": "a calculated one from the Alexandria database"}, "values": {"mean_charges_e": {"Ba": 1.3, "La": 1.45, "Sb": -1.84, "O": -1.43}, "charges_of_unlike_sites_e": {"Sb1": -1.88, "Sb2": -1.82}, "mean_basin_volumes_Å3": {"Ba": 30.5, "La": 23.7, "Sb": 48.8, "O": 15.5}}, "ground_state": {"method": "r²SCAN+rVV10", "program": "our DFT code", "energy_above_hull_meV_per_atom": 30, "magnetic_order": "none"}, "run_times": {"this_property": ["Our DFT code, r²SCAN+rVV10 single point with Bader charges (11 atoms, 256 k-points): 50 s on 4 vCPUs (AMD EPYC)."]}}